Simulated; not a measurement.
{"formula": "ZnIn2Te3Se", "space_group": "P1", "property": "point defect", "of": {"defect": "Tb on In's site", "site": ["In", "1a", 0.4818, 0.5195, 0.9975]}, "method": {"name": "r²SCAN+rVV10 supercell at one k-point, searched from several starting structures in PBEsol, corrected for its size, and set against HSE06's band edges, with the 4f electrons of Tb held in the core, as many as Tb³⁺ has", "program": "VASP 6.6.1, with our DFT code for the band edges and the permittivity, and pydefect 0.10.1 for the correction", "known_error": "This sort of defect wasn't checked systematically, but donors' levels deeper than 0.1 eV were 0.4 eV from measured ones on average, and anion vacancies' 0.6 eV; any level at which the 4f shell of Tb gains or loses an electron is missing, and so is any charge that needs one; formation energies were 0.5 eV off for Schottky and Frenkel pairs, nearly all in halides, and a like calculation of neutral oxygen vacancies was 0.8 eV off."}, "notes": ["Charges from +2 to −2 were calculated, in a supercell of 49 atoms whose images lie 11.3 Å apart. There, at one mean-value k-point, away from Γ, VASP relaxed 18 defect structures with PBEsol, and then, with r²SCAN+rVV10, the best at each charge that the defect held. A relaxation stops, often at its first step in the second functional, once it is predicted to gain under 4 meV more in the first or 8 meV in the second, and that gain is counted. One that runs out of steps may have up to 50 meV left. The size correction (after Kumagai and Oba) uses a static permittivity of 11.1 to 11.8 by axis. Of two sites it is on the one that is lowest at a charge of 0, by 0.02 eV in PBEsol. Its other charges were started only there, and on another site its levels may differ.", "The 4f electrons of Tb are held in the core, so any band edge, level or trapping that they would bring is left out.", "The remaining notes are on the crystal's structure and ground state.", "The gap in r²SCAN+rVV10 is typically 20 to 30% too narrow, by our tests.", "With spin–orbit coupling a gap in r²SCAN+rVV10 is usually too narrow, so it needn't be nearer the real one than the gap without."], "caution": "Some of these results are doubtful; see the notes after them.", "structure": {"cell": {"a": 6.047, "b": 6.06, "c": 7.409, "alpha": 65.96, "beta": 65.98, "gamma": 89.43}, "sites": [["Zn", "1a", 0, 0, 0], ["In", "1a", 0.2355, 0.7572, 0.4841], ["In", "1a", 0.4818, 0.5195, 0.9975], ["Te", "1a", 0.393, 0.3567, 0.7263], ["Te", "1a", 0.6425, 0.1416, 0.2621], ["Te", "1a", 0.8585, 0.9348, 0.7283], ["Se", "1a", 0.0877, 0.6283, 0.247]], "relaxed_in": "r²SCAN+rVV10", "starting_structure": "a calculated one from the Open Quantum Materials Database"}, "values": {"host_band_gap_eV": 1.64, "stable_charges": [0], "transition_levels": [], "formation_energy_with_fermi_level_at_valence_band_top_eV": {"0": 1.86, "-1": 4.01}, "formation_energy_with_fermi_level_in_mid_gap_eV": 1.86, "growth_for_these_energies": {"favours_the_defect": "most", "chemical_potentials_from_elements_at_0_K_eV": {"Tb": -4.3, "In": -0.52}, "in_equilibrium_with": ["the phases into which the crystal would decompose, in its place", "solid ZnIn₂Se₄ from the Materials Project", "solid Tb₂Se₃ from the Materials Project", "solid ZnSe from the Materials Project"]}}, "ground_state": {"method": "r²SCAN+rVV10", "program": "our DFT code", "energy_above_hull_meV_per_atom": 9, "magnetic_order": "none"}, "notes_on_the_results": {"notes": ["Aligned by the mean electrostatic potential, HSE06's valence-band top lies 0.21 eV below r²SCAN+rVV10's, and its conduction-band bottom 0.18 eV above r²SCAN+rVV10's, whose gap is 1.25 eV with the supercell's settings. These values leave out spin–orbit coupling, which narrows the ground state's gap by 0.21 eV. Unless it is said below, a deep level stays put while those edges move, so its depth changes by that edge's shift.", "The defect is neutral at every Fermi level, with no level in the gap.", "At a charge of 0, it has 1 Se at 2.73 Å and 3 Te at 2.96 Å, where In had 1 Se at 2.63 Å and 3 Te at 2.80 Å.", "These energies put the crystal 9 meV per atom above its competing phases of other formulas, which is within the functional's error, so it is taken as level with them, which narrows the chemical potentials' range or fixes them.", "With the Fermi level at the valence-band top, the formation energy is 3.19 eV at a charge of +2 and 6.27 eV at −2. By these runs those charges are never stable, and in a larger cell the defect may not keep them.", "At a charge of −1, where it isn't stable, the last carriers may be the band's own, which only so small a cell holds near the defect. An electron that might trap itself beside it wasn't sought. Only the nearest neighbours are listed, so longer bonds may be left out."]}, "run_times": {"this_property": ["Our DFT code, r²SCAN single point, 2 runs (7 atoms): 15 s (48 k-points) and 35 s (180 k-points) on 4 vCPUs (AMD EPYC).", "Our DFT code, r²SCAN single point with band energies (7 atoms, 48 k-points, bands at 196 k-points): 14 s on 16 vCPUs (AMD EPYC).", "Our DFT code, r²SCAN single point with band energies (7 atoms, 48 k-points, bands at 22 k-points): 16 s on 4 vCPUs (AMD EPYC).", "Our DFT code, HSE06 single point with band energies (7 atoms, 100 k-points, bands at 3 k-points): 2.4 min on 32 vCPUs (Intel Xeon).", "Our DFT code, r²SCAN single point with band energies (7 atoms, 100 k-points, bands at 4 k-points): 20 s on 4 vCPUs (Intel Xeon).", "Our DFT code, r²SCAN DFPT Γ-point phonons, permittivity and Born charges with their ground state (7 atoms, 120 k-points, 448-point k-mesh for the density and further k-points of its own for the field's response): 4.7 min on 16 vCPUs (Intel Xeon).", "pydefect, finite-size charge corrections, 16 runs: 2 s each on 4 vCPUs (Intel Xeon), summing to 32 s.", "Its runs, timed or not, include those on the perfect crystal, and any on an element, but not those behind its hull of competing phases."]}}